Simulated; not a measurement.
{"material": "amorphous SiO₂/largely crystalline HfO₂ with an oxide layer of 75% Lu and 25% Ge", "family": "dipole layers between amorphous silica and largely crystalline hafnia", "design": {"dopant": "Ge", "codopant": "Lu", "share": 75}, "added_cations_1e14_per_cm2": {"Ge": 1.81, "Lu": 5.44}, "method": "Learned potentials made this structure. NEP89 quenched the two films, and PET-MAD relaxed them, and then, with every mass set to 25 u, melted the middle of the stack at 5000 K, held it at 3200 K for 4.5 ps, cooled it to 1400 K in 9 ps and then to 100 K, and relaxed it. r²SCAN at 500 eV (PAW, Γ point, dipole correction) then relaxed it for up to 12 steps, towards 0.12 eV/Å. Atoms tagged 0 stayed where the potentials put them, and those tagged 2 moved as one body. The undoped stacks' and crystalline oxides' values were calculated beforehand in the DFT code, with the same PAW files. A threshold shift is the vacuum step of a blank, which is the same stack with a layer of HfO₂, less this stack's.", "check_against_measurements": "This method missed its check: for six elements, differences between mean shifts were 0.32 V off, where 0.25 was allowed and predicting no change gives 0.44. That supports a large change's direction, and not its size. The other quantities are unchecked. No measured shift was compared for Ge. No measured shift was compared for Lu.", "limits": "There is no silicon channel, gate metal or fixed charge, and the layer was put at the interface by hand. The potentials have no explicit long-range electrostatics. PET-MAD's energies favour large dipoles more than r²SCAN's do, so it probably exaggerates differences between layers. The slab's free faces can set its gap. The melt's height is fixed by an assumed volume for each oxide, which the added thickness mostly repeats.", "note": "This is one small glass. Its step scatters from glass to glass by 0.6 to 1.2 V, depending on the layer, so only the mean of many is a prediction. A state's shares are as the DFT code divides it among the atoms, and another division would give other shares.", "zero_of_the_shifts": "The blank only adds HfO₂ to HfO₂, which should shift nothing, yet its vacuum step lies 0.26 ± 0.05 V from that of the stack with no layer, for an unknown cause. So the zero of these shifts is unsure by about that much, and those from the blank were mostly more negative than the measured ones. This layer's mean shift is negative from the blank and positive from the stack with no layer, so the calculation doesn't show which way it moves a threshold.", "threshold_shift_of_all_cells_V": {"mean": -0.256, "standard_error": 0.082, "cells": 127, "mean_from_the_stack_with_no_layer": 0.015}, "r2SCAN": {"vacuum_step_hafnia_less_silica_eV": -1.834, "slab_gap_eV": 4.329, "highest_filled_state_shares": {"O": 0.9, "Si": 0.03, "Hf": 0.0, "Lu": 0.05, "Ge": 0.02}, "lowest_empty_state_shares": {"O": 0.4, "Si": 0.0, "Hf": 0.6, "Lu": 0.0, "Ge": 0.0}, "threshold_shift_V": 0.412, "largest_force_left_eV_per_angstrom": 0.614, "dopants": {"Ge": {"effective_coordination_number": 3.93, "oxygen_bond_angstrom": 1.741, "share_of_its_oxygens_on_Si": 0.5, "share_of_its_oxygens_on_Hf": 0.12}, "Lu": {"effective_coordination_number": 4.57, "oxygen_bond_angstrom": 2.188, "share_of_its_oxygens_on_Si": 0.62, "share_of_its_oxygens_on_Hf": 0.33}}, "Si_O_Si_bridges": 39, "oxygens_on_one_Si": 18, "O_O_bonds": 0}, "structure_from_the_learned_potentials": {"cell_angstrom": [10.5, 10.5, 29.0], "elements": "O O Si O O O O O O Si Si O Si Si Si O O O Si O O O Si O O O Si Si O O Si O O O Si O Si O O Si O O O O O Si O Si O Si Si O O Si Si Si O O O O O Si O O O O Si Si O O O O Hf Hf O Hf O O Hf O Hf O O Hf Hf O Hf O Hf O O O O O O Hf O O O O O Hf O Hf O O Hf Hf O O Hf O O O O O O O O O Hf O O O O Hf O O Hf Hf Hf O O Hf O Hf Hf O O O O O Hf O Lu O O Ge O Ge O Lu O O O Lu Lu Lu O O O Lu O O O", "tags": "100001000111110101000100000111101001000111011101100111001001000100101010111212121111222121222211111122111121212122212122121122121111222222221122111111111111111111111", "positions_angstrom": [[5.449, 4.581, 10.136], [2.27, 1.735, 8.382], [4.449, 5.534, 6.184], [8.019, 7.15, 5.192], [8.524, 3.012, 6.416], [0.94, 4.344, 10.282], [5.318, 6.712, 5.444], [0.569, 9.319, 8.632], [6.514, 10.289, 7.682], [2.661, 0.734, 9.6], [1.088, 6.941, 12.684], [5.857, 8.845, 9.804], [7.718, 1.545, 15.308], [1.339, 1.417, 14.067], [6.81, 8.898, 8.5], [3.667, 8.833, 14.786], [5.598, 1.404, 5.819], [8.331, 8.996, 9.081], [6.651, 0.181, 6.084], [6.735, 7.722, 7.39], [9.37, 0.597, 7.836], [10.494, 1.165, 13.151], [8.494, 4.187, 7.529], [1.124, 5.967, 8.307], [9.398, 8.479, 6.883], [2.342, 7.92, 7.161], [1.857, 1.486, 6.794], [9.912, 3.845, 10.124], [3.808, 1.256, 10.632], [0.558, 8.322, 13.368], [9.017, 5.83, 12.214], [7.057, 4.287, 8.229], [4.498, 4.686, 12.451], [2.818, 5.676, 6.09], [5.484, 4.293, 8.574], [3.411, 2.327, 16.678], [4.62, 2.615, 6.317], [8.17, 0.663, 5.647], [8.886, 5.684, 7.113], [5.447, 8.571, 11.348], [0.032, 5.656, 12.986], [5.009, 7.016, 11.383], [1.88, 10.378, 6.562], [4.199, 9.544, 11.932], [9.7, 2.491, 10.945], [1.59, 5.775, 9.902], [4.791, 5.529, 7.78], [4.977, 2.775, 16.443], [6.572, 8.932, 12.487], [1.972, 9.331, 7.796], [1.638, 6.504, 6.841], [8.983, 4.985, 10.816], [7.658, 2.939, 14.496], [4.479, 5.492, 11.084], [9.27, 1.555, 6.512], [6.573, 7.714, 5.77], [1.149, 6.908, 11.026], [0.367, 1.914, 6.235], [4.869, 4.063, 5.585], [8.729, 7.352, 11.998], [4.868, 2.918, 7.918], [9.285, 6.987, 6.23], [3.149, 9.836, 8.788], [8.128, 5.108, 13.355], [9.59, 3.572, 8.557], [6.321, 9.27, 5.297], [3.902, 0.707, 12.171], [9.541, 9.507, 8.139], [1.363, 0.567, 10.562], [3.066, 2.214, 5.997], [3.165, 5.637, 10.138], [0.346, 6.641, 5.839], [4.922, 4.293, 19.674], [8.292, 4.411, 19.658], [1.304, 0.123, 18.035], [3.113, 0.614, 22.271], [8.192, 0.248, 18.137], [8.362, 9.706, 21.792], [4.798, 9.512, 19.65], [6.611, 7.301, 23.805], [9.969, 1.311, 18.006], [5.118, 1.111, 13.136], [10.072, 0.282, 19.992], [6.708, 1.636, 18.656], [10.112, 5.862, 22.282], [3.108, 4.488, 23.756], [8.366, 3.197, 23.378], [5.5, 3.211, 17.923], [4.864, 8.449, 23.376], [6.556, 8.34, 19.973], [1.364, 6.978, 21.99], [4.861, 1.732, 21.985], [4.863, 6.98, 21.987], [3.11, 9.738, 23.739], [8.117, 8.115, 17.941], [8.359, 9.372, 19.628], [4.909, 5.68, 18.197], [3.275, 3.046, 19.683], [6.588, 3.112, 20.069], [0.994, 2.644, 18.517], [10.111, 7.3, 23.805], [3.113, 5.861, 22.282], [10.054, 8.17, 19.535], [1.526, 4.27, 19.678], [6.62, 0.332, 20.177], [1.307, 0.36, 15.265], [6.612, 5.864, 22.279], [2.845, 1.474, 18.471], [10.116, 2.047, 23.799], [6.242, 1.626, 16.236], [8.363, 8.452, 23.377], [4.805, 0.62, 18.381], [8.368, 4.456, 21.799], [1.367, 1.732, 21.98], [1.358, 9.703, 21.792], [3.06, 8.304, 19.76], [6.615, 9.744, 23.748], [6.614, 5.663, 20.144], [4.868, 9.704, 21.793], [10.117, 4.49, 23.756], [1.252, 9.287, 19.593], [3.113, 2.044, 23.805], [4.892, 8.195, 18.006], [2.986, 6.483, 16.038], [4.858, 4.454, 21.8], [4.862, 3.197, 23.38], [1.163, 2.984, 14.599], [6.613, 4.49, 23.75], [3.203, 6.881, 18.252], [6.543, 6.972, 18.496], [9.882, 7.022, 17.514], [3.139, 5.626, 20.141], [8.361, 6.98, 21.988], [10.114, 0.612, 22.272], [6.612, 2.05, 23.801], [1.363, 8.447, 23.377], [6.612, 0.615, 22.274], [3.115, 7.298, 23.808], [10.112, 9.742, 23.747], [8.364, 1.731, 21.986], [1.406, 7.896, 17.789], [2.993, 0.284, 20.139], [1.365, 3.196, 23.378], [1.363, 4.452, 21.797], [2.054, 4.482, 15.996], [10.479, 5.187, 16.131], [1.987, 5.167, 17.988], [3.807, 7.089, 14.577], [2.505, 6.554, 13.423], [10.378, 0.96, 11.386], [9.957, 8.089, 15.958], [5.582, 9.859, 14.104], [8.663, 2.707, 18.691], [5.451, 6.647, 14.405], [10.18, 5.147, 20.012], [8.842, 9.15, 12.959], [6.034, 4.648, 13.811], [1.377, 8.819, 15.457], [4.844, 3.927, 15.375], [9.231, 10.219, 11.294], [7.6, 0.092, 14.572], [9.626, 3.984, 14.609], [8.19, 5.634, 18.061], [9.138, 1.739, 16.149], [2.576, 1.104, 13.034]]}, "structure_after_r2SCAN": {"cell_angstrom": [10.5, 10.5, 29.0], "elements": "O O Si O O O O O O Si Si O Si Si Si O O O Si O O O Si O O O Si Si O O Si O O O Si O Si O O Si O O O O O Si O Si O Si Si O O Si Si Si O O O O O Si O O O O Si Si O O O O Hf Hf O Hf O O Hf O Hf O O Hf Hf O Hf O Hf O O O O O O Hf O O O O O Hf O Hf O O Hf Hf O O Hf O O O O O O O O O Hf O O O O Hf O O Hf Hf Hf O O Hf O Hf Hf O O O O O Hf O Lu O O Ge O Ge O Lu O O O Lu Lu Lu O O O Lu O O O", "tags": "100001000111110101000100000111101001000111011101100111001001000100101010111212121111222121222211111122111121212122212122121122121111222222221122111111111111111111111", "positions_angstrom": [[5.466, 4.483, 10.152], [2.27, 1.735, 8.382], [4.449, 5.534, 6.184], [8.019, 7.15, 5.192], [8.524, 3.012, 6.416], [0.921, 4.285, 10.276], [5.318, 6.712, 5.444], [0.569, 9.319, 8.632], [6.514, 10.289, 7.682], [2.671, 0.723, 9.593], [1.116, 6.864, 12.542], [5.809, 8.714, 9.743], [7.804, 1.16, 14.811], [1.149, 0.987, 13.931], [6.81, 8.898, 8.5], [3.815, 8.478, 14.704], [5.598, 1.404, 5.819], [8.325, 8.945, 9.042], [6.651, 0.181, 6.084], [6.735, 7.722, 7.39], [9.37, 0.597, 7.836], [10.346, 0.741, 12.982], [8.494, 4.187, 7.529], [1.124, 5.967, 8.307], [9.398, 8.479, 6.883], [2.342, 7.92, 7.161], [1.857, 1.486, 6.794], [9.894, 3.796, 10.126], [3.765, 1.13, 10.732], [0.619, 8.263, 13.195], [9.032, 5.668, 12.243], [7.057, 4.287, 8.229], [4.363, 4.48, 12.418], [2.818, 5.676, 6.09], [5.484, 4.293, 8.574], [3.604, 1.2, 16.071], [4.62, 2.615, 6.317], [8.17, 0.663, 5.647], [8.886, 5.684, 7.113], [5.397, 8.392, 11.269], [0.089, 5.587, 12.868], [4.988, 6.83, 11.378], [1.88, 10.378, 6.562], [4.069, 9.257, 11.778], [9.672, 2.465, 11.001], [1.588, 5.696, 9.856], [4.791, 5.529, 7.78], [5.009, 1.975, 15.916], [6.52, 8.798, 12.362], [1.972, 9.331, 7.796], [1.638, 6.504, 6.841], [8.938, 4.9, 10.805], [7.553, 2.525, 14.014], [4.423, 5.334, 11.069], [9.27, 1.555, 6.512], [6.573, 7.714, 5.77], [1.162, 6.883, 10.902], [0.367, 1.914, 6.235], [4.869, 4.063, 5.585], [8.609, 7.154, 12.034], [4.868, 2.918, 7.918], [9.285, 6.987, 6.23], [3.149, 9.836, 8.788], [8.205, 4.84, 13.363], [9.59, 3.572, 8.557], [6.321, 9.27, 5.297], [3.807, 0.342, 12.174], [9.541, 9.507, 8.139], [1.348, 0.595, 10.515], [3.066, 2.214, 5.997], [3.153, 5.483, 10.087], [0.346, 6.641, 5.839], [5.154, 3.362, 19.129], [8.561, 3.471, 19.092], [1.673, -0.954, 17.433], [3.363, -0.368, 21.715], [8.463, -0.598, 17.453], [8.612, 8.723, 21.236], [5.06, 8.571, 19.114], [6.861, 6.318, 23.249], [10.249, 0.436, 17.255], [4.99, 0.77, 13.166], [10.352, -0.664, 19.355], [6.963, 0.74, 18.093], [10.362, 4.879, 21.726], [3.358, 3.505, 23.2], [8.616, 2.214, 22.822], [5.61, 2.28, 17.398], [5.114, 7.466, 22.82], [6.807, 7.42, 19.468], [1.614, 5.995, 21.434], [5.111, 0.75, 21.429], [5.113, 5.997, 21.431], [3.36, 8.756, 23.183], [8.279, 7.245, 17.406], [8.591, 8.516, 19.031], [5.172, 4.767, 17.685], [3.512, 2.088, 19.166], [6.836, 2.188, 19.486], [1.24, 1.623, 18.021], [10.361, 6.317, 23.249], [3.363, 4.878, 21.726], [10.201, 7.257, 19.086], [1.779, 3.302, 19.084], [6.921, -0.578, 19.596], [0.853, 0.151, 15.32], [6.862, 4.882, 21.723], [3.114, 0.516, 17.944], [10.366, 1.065, 23.242], [6.312, 0.907, 15.614], [8.613, 7.469, 22.821], [5.088, -0.331, 17.832], [8.618, 3.474, 21.243], [1.617, 0.749, 21.424], [1.608, 8.721, 21.236], [3.354, 7.378, 19.319], [6.865, 8.761, 23.192], [6.862, 4.713, 19.611], [5.118, 8.722, 21.237], [10.367, 3.507, 23.2], [1.477, 8.311, 19.106], [3.363, 1.062, 23.249], [5.128, 7.276, 17.51], [3.217, 5.943, 15.689], [5.108, 3.471, 21.243], [5.112, 2.214, 22.824], [1.134, 2.597, 14.221], [6.863, 3.508, 23.194], [3.475, 5.967, 17.826], [6.789, 6.053, 17.997], [10.116, 6.226, 17.083], [3.363, 4.665, 19.605], [8.611, 5.998, 21.432], [10.364, -0.37, 21.716], [6.862, 1.068, 23.245], [1.613, 7.465, 22.82], [6.862, -0.368, 21.717], [3.365, 6.315, 23.252], [10.362, 8.759, 23.191], [8.614, 0.749, 21.429], [1.599, 6.824, 17.57], [3.246, -0.661, 19.598], [1.615, 2.214, 22.822], [1.613, 3.47, 21.241], [2.388, 3.996, 15.31], [10.708, 4.712, 15.808], [2.424, 4.096, 17.379], [3.973, 6.762, 14.321], [2.553, 6.46, 13.227], [10.294, 0.878, 11.19], [10.286, 7.623, 15.791], [5.695, 9.583, 14.133], [8.97, 1.745, 18.223], [5.601, 6.236, 14.239], [10.451, 4.212, 19.437], [8.95, 9.055, 12.663], [6.061, 4.228, 13.604], [1.526, 8.569, 15.303], [4.718, 3.291, 15.047], [9.189, 10.138, 10.938], [7.865, -0.322, 14.195], [9.596, 3.524, 14.484], [8.388, 4.703, 17.509], [9.132, 1.549, 15.685], [2.447, 0.458, 13.102]]}, "run_times": ["melt and quench of 2 cells with the learned potential PET-MAD, 64 runs (165 atoms): 2,014 to 6,081 s each on 4 vCPUs (AMD EPYC, Intel Xeon).", "r²SCAN relaxation, 128 runs (165 atoms): 111 to 1,196 s each on 16 vCPUs (AMD EPYC, Intel Xeon).", "HSE06 single point, 4 runs (165 atoms): 721 to 975 s each on 16 vCPUs (AMD EPYC, Intel Xeon)."]}